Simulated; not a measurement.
{"formula": "CaB3O3(OH)5·4H2O", "space_group": "P2_1/c", "property": "relaxed structure and ground state", "method": {"name": "r²SCAN", "program": "VASP 6.6.1", "in_general": "The crystal is relaxed with density functional theory in VASP, a plane-wave PAW code, using r²SCAN, a meta-GGA functional, with spin. DFT starts from a learned potential's guess (PET-MAD or PET-OMat) where that lies near the starting structure, and from the starting structure too where the guess goes far. A few collinear magnetic orders are tried wherever a moment survives, and the relaxation keeps the starting symmetry unless such an order lowers it. All this is at 0 K, for perfectly ordered crystals, without zero-point energy, spin–orbit coupling, a Hubbard U or long-range dispersion forces. VASP gives the energies, forces and stresses, and our own optimiser moves the atoms and the cell, with the stress corrected for the finite cutoff."}, "caution": "Some of these results are doubtful; see the notes after them.", "structure": {"cell": {"a": 8.342, "b": 11.373, "c": 10.936, "beta": 112.77}, "sites": [["Ca", "4e", 0.1407, 0.1421, 0.0184], ["H", "4e", 0.0368, 0.7006, 0.7956], ["H", "4e", 0.1991, 0.7225, 0.0246], ["H", "4e", 0.196, 0.0463, 0.4181], ["H", "4e", 0.1685, 0.0991, 0.5907], ["H", "4e", 0.2845, 0.1023, 0.287], ["H", "4e", 0.3323, 0.5964, 0.6466], ["H", "4e", 0.3481, 0.5912, 0.8443], ["H", "4e", 0.3484, 0.1432, 0.593], ["H", "4e", 0.3864, 0.0802, 0.9007], ["H", "4e", 0.3718, 0.7239, 0.8287], ["H", "4e", 0.3405, 0.2347, 0.3056], ["H", "4e", 0.4464, 0.6356, 0.1963], ["H", "4e", 0.502, 0.6533, 0.4832], ["B", "4e", 0.0136, 0.5264, 0.7498], ["B", "4e", 0.1869, 0.609, 0.4429], ["B", "4e", 0.2382, 0.5812, 0.2315], ["O", "4e", 0.0004, 0.6517, 0.7165], ["O", "4e", 0.0354, 0.5349, 0.3772], ["O", "4e", 0.1026, -0.0057, 0.6817], ["O", "4e", 0.1172, 0.7228, 0.4633], ["O", "4e", 0.1931, 0.4968, 0.8397], ["O", "4e", 0.2217, 0.1501, 0.544], ["O", "4e", 0.2912, 0.6258, 0.3579], ["O", "4e", 0.3249, 0.6093, 0.1513], ["O", "4e", 0.2968, 0.55, 0.5656], ["O", "4e", 0.3355, 0.1665, 0.2499], ["O", "4e", 0.3843, 0.1549, 0.9424], ["O", "4e", 0.4238, 0.6485, 0.8235]], "relaxed_in": "r²SCAN", "starting_structure": "one from the Crystallography Open Database (Clark, Acta Crystallographica, 1959, doi:10.1107/S0365110X59000457), to which we added H by geometry", "before_relaxation": {"space_group": "P2_1/c", "cell": {"a": 8.405, "b": 12.06, "c": 10.63, "beta": 114}, "sites": [["Ca", "4e", 0.16, 0.129, 0.022], ["H", "4e", 0.0565, 0.7186, 0.7778], ["H", "4e", 0.154, 0.7328, 0.0218], ["H", "4e", 0.2016, 0.0012, 0.4505], ["H", "4e", 0.2063, 0.1214, 0.6147], ["H", "4e", 0.2621, 0.113, 0.2819], ["H", "4e", 0.3215, 0.5918, 0.6401], ["H", "4e", 0.3351, 0.6268, 0.8426], ["H", "4e", 0.3404, 0.1774, 0.5594], ["H", "4e", 0.3449, 0.0835, 0.882], ["H", "4e", 0.3817, 0.7485, 0.8033], ["H", "4e", 0.3879, 0.2204, 0.3163], ["H", "4e", 0.4121, 0.5927, 0.134], ["H", "4e", 0.4874, 0.6446, 0.5036], ["B", "4e", 0.024, 0.533, 0.768], ["B", "4e", 0.165, 0.608, 0.427], ["B", "4e", 0.211, 0.578, 0.206], ["O", "4e", 0.01, 0.652, 0.72], ["O", "4e", 0.018, 0.532, 0.361], ["O", "4e", 0.081, 0.01, 0.664], ["O", "4e", 0.088, 0.708, 0.457], ["O", "4e", 0.213, 0.514, 0.863], ["O", "4e", 0.216, 0.166, 0.54], ["O", "4e", 0.248, 0.631, 0.326], ["O", "4e", 0.29, 0.601, 0.123], ["O", "4e", 0.296, 0.56, 0.548], ["O", "4e", 0.356, 0.15, 0.264], ["O", "4e", 0.385, 0.149, 0.943], ["O", "4e", 0.414, 0.669, 0.812]]}}, "values": {"volume_Å3_per_atom": 8.25, "density_g_per_cm3": 1.93, "formation_energy_eV_per_atom": -1.633, "cohesive_energy_eV_per_atom": 4.55, "band_gap_eV": 5.79, "least_direct_gap_eV": 5.79, "magnetic_order": "none"}, "notes_on_the_results": {"notes": ["Relaxed CaB₃O₃(OH)₅·4H₂O: space group P2_1/c, 116 atoms in the primitive cell, 8.25 Å³ per atom, 1.93 g/cm³", "Neighbours: Ca has 8 O at 2.38 to 2.50 Å. H1, H2, H3, H4, H6, H8, H10, H11 and H13 have 1 O at 0.97 to 0.99 Å, and face 1 O at 1.76 to 1.91 Å (O–H···O 165 to 173°). H5, H7 and H12 have 1 O at 0.99 to 1.01 Å, and face 1 O at 1.59 to 1.72 Å (O–H···O 166 to 177°). H9 has 1 O at 0.97 Å, and faces 1 O at 2.46 Å (O–H···O 150°). B1 and B2 have 4 O at 1.46 to 1.51 Å. B3 has 3 O (1 at 1.36, 1 at 1.37 and 1 at 1.38 Å). O1, O4 and O9 have 1 H at 0.97 Å, 1 B at 1.46 to 1.47 Å and 1 Ca at 2.38 to 2.49 Å. O2 has 2 B at 1.46 Å (128° apart) and 2 Ca at 2.48 and 2.50 Å. O3 and O7 have 2 B at 1.36 to 1.51 Å (122 to 124° apart). O5 and O8 have 1 H at 0.98 to 0.99 Å and 1 B at 1.37 to 1.48 Å. O6, O10 and O11 have 2 H at 0.97 to 1.01 Å (101 to 106° apart) and 1 Ca at 2.44 to 2.48 Å. O12 has 2 H at 0.97 and 0.99 Å (103° apart). The shortest Ca–Ca distance is 3.92 Å.", "The strongest bonds, judged by their lengths, form separate Ca₂H₂₂B₆O₂₂ and H₂O groups, and the shortest contact between those is H–O at 1.67 Å. Between atoms other than H it is O–O at 2.64 Å.", "DFT ends in this structure from the starting structure. From a learned potential's guess it ends with 108 of the 116 atoms over 0.15 Å from their places here, by up to 0.99 Å for H, in a cell that is strained by up to 6%. That is 318 meV lower for all 116 atoms together, though on another k-mesh.", "Formation energy: −1.633 eV per atom, from fcc Ca (space group Fm-3m), H₂ molecules, α-rhombohedral B (space group R-3m) and O₂ molecules.", "Magnetism: no moments survive from a start with parallel spins.", "Band gap (r²SCAN): 5.79 eV, direct, at Γ."]}, "run_times": {"this_calculation": ["The learned potential PET-MAD, first guess at the structure, which DFT may not use (116 atoms): 77 s on 4 vCPUs (AMD EPYC).", "VASP, r²SCAN single point, 2 runs (116 atoms, 6 k-points, spin-polarised, light settings): 20 to 22 min each on 16 vCPUs.", "The learned potential PET-OMat, finite-difference Hessian to precondition DFT's relaxation, 6 runs (116 atoms): 47 to 63 s each on 4 vCPUs, summing to 5.5 min.", "VASP, r²SCAN relaxation, 3 runs (116 atoms): from 44 min (4 k-points, 5 steps) to 92 min (6 k-points, 5 steps) on 16 vCPUs (AMD EPYC), summing to 3.6 h.", "VASP, r²SCAN relaxation, 2 runs (116 atoms, 24 k-points, 3 steps): 60 min to 4.7 h each on 32 vCPUs (AMD EPYC).", "VASP, r²SCAN relaxation, unconverged (116 atoms, 4 k-points, 26 steps): 2.5 h on 16 vCPUs (Intel Xeon).", "VASP, r²SCAN single point with band energies (116 atoms, 12 k-points, bands at 60 k-points): 93 min on 16 vCPUs (Intel Xeon).", "Together these used 316 vCPU-hours."]}}